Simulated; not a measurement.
{"formula": "RhPd8Au2", "space_group": "C2/m", "property": "Bader charges", "method": {"name": "r²SCAN, with Bader's analysis of the density", "program": "our DFT code", "known_error": "In our tests on over 100 crystals, our DFT code's and VASP's mean charges of an element differed by 0.01 e in the median, and by about 0.3 e at most, in perchlorates, where our DFT code's match a calculation with all the electrons."}, "notes": ["A Bader charge is not an oxidation state: in a salt it's usually smaller, and in an alloy it also counts how the atoms share the space.", "Our own script averages the atoms' charges, and gives any maximum of the density on a bond between two like atoms of a non-metal or metalloid to those atoms.", "Electrons between the atoms, as in an electride, count as an atom's unless the density has a maximum there.", "The values leave out spin–orbit coupling.", "The remaining notes are on the crystal's structure and ground state.", "The magnetic orders were compared without spin–orbit coupling, which is strong on Rh, and can change which is lowest.", "r²SCAN can give a metal moments that are too large, or that the real one lacks, and can choose the wrong order."], "structure": {"cell": {"a": 14.235, "b": 3.925, "c": 6.264, "beta": 105.34}, "sites": [["Rh", "2a", 0, 0, 0], ["Pd", "4i", 0.0894, 0, 0.4524], ["Pd", "4i", 0.1798, 0, 0.9057], ["Pd", "4i", 0.274, 0, 0.3642], ["Pd", "4i", 0.4553, 0, 0.2732], ["Au", "4i", 0.3636, 0, 0.8201]], "relaxed_in": "r²SCAN", "starting_structure": "a calculated one from the Alexandria database"}, "values": {"mean_charges_e": {"Rh": 0.22, "Pd": 0.02, "Au": -0.18}, "mean_basin_volumes_Å3": {"Rh": 14.7, "Pd": 15.0, "Au": 17.0}}, "ground_state": {"method": "r²SCAN", "program": "our DFT code", "energy_above_hull_meV_per_atom": 41, "magnetic_order": "ferromagnetic"}, "run_times": {"this_property": ["Our DFT code, r²SCAN single point with Bader charges (11 atoms, 600 k-points, spin-polarised): 54 s on 16 vCPUs (AMD EPYC)."]}}